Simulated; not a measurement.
{"formula": "HfPd2Ga2", "space_group": "Pmmn", "property": "optical response and colour of a metal", "method": {"name": "r²SCAN", "program": "dft", "known_error": "In our tests on 21 metals, its reflectance near 633 nm missed the measured one by 4 percentage points in the median, but by 19 to 28 in copper, TiN and AuAl₂, and in an earlier test by 38 in VN."}, "notes": ["The spectrum is that of independent particles, without local fields or spin–orbit coupling. The free electrons' damping isn't calculated, but taken as 0.1 eV. The transitions between bands are smeared by 0.1 eV, and their lifetimes, which would smooth peaks and dips, are left out.", "A reflectance is a flat surface's at normal incidence, and the colour is that of its mirror reflection in daylight. They and ε are means over polarisations. The film is free-standing and has that mean ε, and the sunlight is AM1.5G. The sphere is far smaller than the wavelength, and a value for a range is a mean over photon energy.", "The lowest plasmon is taken as the first energy at which ε₁ rises through zero with an ε₂ under 2, or under 5 if that zero is sharp. The strongest peak of energy loss can lie far higher. Over 8 eV ε₁ often grazes zero, so the plasmon can be many eV wide, and another zero could have counted. Its energy hasn't been tested against measurement."], "structure": {"origin_choice": 2, "cell": {"a": 3.109, "b": 4.43, "c": 11.797}, "sites": [["Hf", "2a", 0.25, 0.25, 0.2455], ["Pd", "2a", 0.25, 0.25, 0.646], ["Pd", "2b", 0.25, 0.75, 0.9622], ["Ga", "2a", 0.25, 0.25, 0.8593], ["Ga", "2b", 0.25, 0.75, 0.5338]], "relaxed_in": "r²SCAN", "starting_structure": "a calculated one from the Alexandria database"}, "values": {"unscreened_plasma_energy_of_free_electrons_eV": 3.89, "least_unscreened_plasma_energy_over_polarisations_eV": 2.39, "polarisation_of_plasmon_and_onset": "along a", "lowest_plasmon_eV": 13.53, "interband_onset_eV": null, "reflectance_percent": {"450 nm": 44, "550 nm": 53, "633 nm": 53, "650 nm": 53}, "permittivity_at_633_nm": {"ε1": 0.14, "ε2": 18}, "interband_ε2": {"0.5 eV": 72, "0.75 eV": 55, "1 eV": 40, "1.25 eV": 27, "1.5 eV": 20, "2 eV": 18, "3 eV": 12, "5 eV": 11}, "colour_CIELAB": {"L*": 78, "a*": -2, "b*": 8, "C*": 8}, "sunlight_absorbed_by_an_opaque_piece_percent": 41, "daylight_through_a_10_nm_film_percent": 27, "width_of_hyperbolic_range_eV": 0.0, "absorption_of_a_small_sphere_in_water_um2_per_um3": {"400 to 700 nm": 18, "700 to 1350 nm": 5.5}, "mean_interband_ε2_from_800_to_2500_nm": 41}, "ground_state": {"method": "r²SCAN", "program": "dft", "energy_above_hull_meV_per_atom": 103, "magnetic_order": "none"}, "notes_on_the_results": {"notes": ["The free electrons' plasma energy is 3.89 eV (5.0 along a, 3.8 along b and 2.4 along c). The plasmon is given for light polarised along a, where the crystal conducts best. That polarisation's ε₁ first rises through zero at 2.44 eV, but with an ε₂ of 11 that is too damped to count as a plasmon. The lowest zero that is sharp, or has little loss, is the plasmon at 13.53 eV.", "For light polarised along a, the ε₂ of the transitions between bands is already over 1 at 0.3 eV, the lowest energy that is looked at, so no onset is given. A clear window, in which it stays under 1 just above the plasmon, is looked for only where the plasmon lies under 5 eV.", "At 633 nm, by axis, ε is −4.4 + 13i along a, −0.78 + 24i along b and 5.5 + 18i along c. Depending on the polarisation, it reflects 54% along a, 57% along b and 48% along c, a contrast of 9 points.", "The absorption of a small sphere of it in water has no strong, clear peak between 0.5 and 5 eV, but rises to 47 μm² per μm³ by 5 eV. The sphere's plasmon needs ε₁ near −3.5 and a small ε₂.", "From 3.61 eV to 5.23 eV, ε₁ is negative for one polarisation and positive for another, and that is the widest of several such stretches. But to count as hyperbolic it has to be larger in size than ε₂ in both, and no such range is 0.05 eV wide. Within that stretch it comes nearest at 3.84 eV, where ε is 2.8 + 9.9i along a, 2.7 + 11i along b and −2.4 + 13i along c."]}, "run_times": {"this_property": ["r²SCAN single point with independent-particle optics (10 atoms, 384 k-points, 192-point k-mesh for the optics, 169 bands, k·p interpolation between the k-points): 2.9 min on 4 vCPUs (Intel Xeon)."]}}